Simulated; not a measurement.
{"formula": "LuNiC2", "space_group": "Amm2", "property": "electric field gradients and quadrupole couplings", "method": {"name": "r²SCAN", "program": "our DFT code", "known_error": "In our tests on 74 crystals, 83 quadrupole couplings of various elements lay typically 10% from the measured ones, and within 25% four times in five, though small ones can be far off."}, "notes": ["The gradients are for atoms at rest. Vzz is the tensor's principal value of largest size. A coupling is the size of eQVzz/h, for the isotope's tabulated quadrupole moment Q (Stone, IAEA, INDC(NDS)-0833, 2021).", "Spin–orbit coupling is left out, which can move the gradients at and beside Lu. In our tests it moved some heavy elements' by next to nothing, and Bi's in Bi₂Se₃ by over half.", "The gradient at Ni is less sure than the known error says. In our repeats of gradients over 0.3 × 10²¹ V/m² that passed our other checks, our DFT code's and VASP's sizes differed by over a quarter at 17 of 48 sites of Ni and 12 of 44 of Ir, against 4% of all others."], "caution": "Some of these results are doubtful; see the notes after them.", "structure": {"cell": {"a": 3.462, "b": 4.456, "c": 5.921}, "sites": [["Lu", "2a", 0, 0, 0], ["Ni", "2b", 0.5, 0, 0.3908], ["C", "4e", 0.5, 0.154, 0.7003]], "relaxed_in": "r²SCAN", "starting_structure": "a calculated one from the Materials Project"}, "values": {"sites": {"Lu": {"Vzz_1e21_V_per_m2": -4.59, "asymmetry": 0.26, "Vzz_axis": "along c", "isotope": "175Lu", "quadrupole_coupling_size_MHz": 387, "highest_NQR_line_MHz": 82.4}, "Ni": {"Vzz_1e21_V_per_m2": -0.68, "asymmetry": 0.78, "isotope": "61Ni", "quadrupole_coupling_size_MHz": 2.67, "highest_NQR_line_MHz": 1.46}, "C": {"Vzz_1e21_V_per_m2": -2.58, "asymmetry": 0.24}}}, "ground_state": {"method": "r²SCAN", "program": "our DFT code", "energy_above_hull_meV_per_atom": 0, "magnetic_order": "none"}, "notes_on_the_results": {"notes": ["At Ni and C, a coarser mesh of k-points may change the gradient by up to a quarter, or by 0.04 × 10²¹ V/m² where it is small."]}, "run_times": {"this_property": ["Our DFT code, r²SCAN single point with electric field gradients, 2 runs (4 atoms): 23 s (8,424 k-points) and 60 s (21,632 k-points) on 16 vCPUs (AMD EPYC)."]}}